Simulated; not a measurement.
{"formula": "Y2MnO4(AsO4)", "space_group": "I-4m2", "property": "refractive index and optical absorption", "method": {"name": "r²SCAN+U by independent particles, moved to HSE06's gap, without excitons, local fields, phonons or spin–orbit coupling", "program": "dft", "known_error": "We have no test on magnets, and in our tests on 54 other crystals with direct gaps over 1.2 eV, it missed the refractive index measured below the gap by 3% on average."}, "notes": ["In a magnet one shift for all transitions is crude, and those within an ion's own shell, which colour many such crystals, are missing.", "The onsets share the error of HSE06's gap. In our tests on 44 magnetic insulators of 3d metals, HSE06 missed the measured gap, mostly an edge of absorption, by 0.7 eV on average, and was usually too wide.", "The remaining notes are on the crystal's structure and ground state.", "In our tests on oxides, the gap in r²SCAN with a U missed measured ones by 0.5 eV on average, and was about as often too wide as too narrow.", "r²SCAN+U can choose the wrong magnetic order, or give one to a crystal that really has none."], "caution": "Some of these results are doubtful; see the notes after them.", "values": {"refractive_index_at_long_wavelengths": 1.94, "electronic_permittivity": 3.75, "refractive_index_at_589_nm": 1.98, "refractive_index_at_589_nm_by_polarisation": {"across c": 1.93, "along c": 2.1}, "birefringence_at_long_wavelengths": 0.155, "birefringence_at_589_nm": 0.172, "abbe_number": 25, "onset_of_direct_absorption_at_1_per_μm_eV": 3.61, "onset_above_band_gap_eV": 0.32, "onset_of_direct_absorption_at_10_per_μm_eV": 3.65, "direct_absorption_at_589_nm_per_μm": 0, "efficiency_of_an_ideal_solar_cell_0.5_μm_thick_by_direct_absorption_percent": 0.8}, "structure": {"cell": {"a": 7.086, "c": 6.256}, "sites": [["Y", "2a", 0, 0, 0], ["Y", "2c", 0, 0.5, 0.25], ["Mn", "2b", 0, 0, 0.5], ["As", "2d", 0, 0.5, 0.75], ["O", "8i", 0.1812, 0, 0.6748], ["O", "8i", 0.3189, 0, 0.0749]], "relaxed_in": "r²SCAN+U (U = 1.7 eV on Mn)", "starting_structure": "a calculated one, made by putting other elements into a structure from the Materials Project or the Crystallography Open Database and relaxing it with the learned potential PET-OMat"}, "ground_state": {"method": "r²SCAN+U", "program": "dft", "energy_above_hull_meV_per_atom": 67, "magnetic_order": "antiferromagnetic"}, "notes_on_the_results": {"notes": ["Every transition is moved up by 1.42 eV, which makes the least direct gap 3.31 eV, as in HSE06. That is also its band gap, to within 0.02 eV.", "The transition across r²SCAN+U's least direct gap is forbidden or nearly so: its Kane energy 2|p|²/m is under 0.01 eV. No transition at that point up to 3.0 eV higher has a mean Kane energy of 1 eV.", "Some polarisation reaches 1 per μm at 3.60 eV, and each has done so by 3.87 eV. But they don't all reach it at once until 4.45 eV. By axis, it is first reached at 3.86 eV across c and 3.60 eV along c.", "Up to 10 eV, the mean ε₂, smoothed by 0.1 eV, has peaks of 0.80 at 3.7 eV, 0.72 at 4.1 eV, 2.8 at 5.7 eV and 3.9 at 8.8 eV.", "The order of its spins splits polarisations that the given structure makes alike, so the spread of the onsets is unsure, and the birefringence may owe something to that order."]}, "run_times": {"this_property": ["HSE06 single point with band energies (24 atoms, 30 k-points, bands at 5 k-points, spin-polarised): 86 s on 16 vCPUs (AMD EPYC).", "r²SCAN+U single point with independent-particle optics (24 atoms, 128 k-points, 32-point k-mesh for the optics, 199 bands, k·p interpolation between the k-points, spin-polarised): 1.8 min on 16 vCPUs (AMD EPYC).", "r²SCAN+U single point with independent-particle optics (24 atoms, 128 k-points, 1 k-point for the optics, 64 empty bands, spin-polarised): 1.7 min on 16 vCPUs (AMD EPYC).", "Together these used 79 vCPU-minutes."]}}